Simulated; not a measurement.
{"formula": "K2SiH6", "space_group": "Fm-3m", "property": "Bader charges", "method": {"name": "r²SCAN, with Bader's analysis of the density", "program": "our DFT code", "known_error": "In our tests on over 100 crystals, our DFT code's and VASP's mean charges of an element differed by 0.01 e in the median, and by about 0.3 e at most, in perchlorates, where our DFT code's match a calculation with all the electrons."}, "notes": ["A Bader charge is not an oxidation state: in a salt it's usually smaller, and in an alloy it also counts how the atoms share the space.", "Our own script averages the atoms' charges, and gives any maximum of the density on a bond between two like atoms of a non-metal or metalloid to those atoms.", "The remaining notes are on the crystal's structure and ground state.", "The gap in r²SCAN is typically 20 to 30% too narrow, by our tests."], "values": {"mean_charges_e": {"K": 0.83, "Si": 2.81, "H": -0.74}, "mean_basin_volumes_Å3": {"K": 19.9, "Si": 4.4, "H": 12.0}}, "structure": {"cell": {"a": 7.755}, "sites": [["K", "8c", 0.25, 0.25, 0.25], ["Si", "4a", 0, 0, 0], ["H", "24e", 0.2068, 0, 0]], "relaxed_in": "r²SCAN", "starting_structure": "a calculated one, made by putting other elements into a structure from the Materials Project or the Crystallography Open Database and relaxing it with the learned potential PET-OMat"}, "ground_state": {"method": "r²SCAN", "program": "our DFT code", "energy_above_hull_meV_per_atom": 0, "magnetic_order": "none"}, "run_times": {"this_property": ["Our DFT code, r²SCAN single point with Bader charges (9 atoms, 7×7×7 k-mesh): 9 s on 4 vCPUs (Intel Xeon)."]}}